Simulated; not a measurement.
{"formula": "Ca2BiF2", "space_group": "I4/mmm", "property": "relaxed structure and formation energy", "method": {"name": "r²SCAN", "program": "dft", "known_error": "On oxides and halides in our tests, it missed measured formation enthalpies by 0.07 eV per atom and volumes by 1% on average. Its competing phases and elements may have used one too. Put on one zero, their energies agreed within 0.13 meV per atom in nine of ten, but about one magnetic run in fifty ended in another state."}, "notes": ["A learned potential took the relaxation's first steps, and DFT finished it. No distortion of lower symmetry was looked for, except any that an order of spins or orbitals brings, so the crystal may be unstable against one.", "The values with spin–orbit coupling rest on a further run, with no atom moved. All the others leave it out.", "The hull is built from a list of measured and predicted phases of these elements, in the same method. Most of those were relaxed by a learned potential and then loosely by DFT, which in a few left the potential's cell as it was.", "Without spin–orbit coupling, which lowers free atoms of Tl, Pb, Bi and Po, the cohesive energy is too high.", "The states at the Fermi level are averaged over about 0.1 eV.", "The formation energy is relative to fcc Ca, rhombohedral Bi and F₂ molecules.", "Our list of phases has no other structure of this formula, so none was compared."], "structure": {"cell": {"a": 3.858, "c": 13.617}, "sites": [["Ca", "4e", 0, 0, 0.3452], ["Bi", "2a", 0, 0, 0], ["F", "4d", 0, 0.5, 0.25]], "relaxed_in": "r²SCAN", "before_relaxation": {"source": "a calculated one from the Alexandria database", "space_group": "I4/mmm", "cell": {"a": 3.898, "c": 13.778}, "sites": [["Ca", "4e", 0, 0, 0.3454], ["Bi", "2a", 0, 0, 0], ["F", "4d", 0, 0.5, 0.25]]}}, "values": {"formation_energy_eV_per_atom": -2.941, "energy_above_hull_meV_per_atom": 0, "cohesive_energy_eV_per_atom": 4.58, "band_gap_eV": 0.0, "states_at_fermi_level_per_eV_per_atom": 0.12, "unenhanced_sommerfeld_coefficient_mJ_per_K2_per_mol_of_atoms": 0.28, "density_g_per_cm3": 5.36, "volume_Å3_per_atom": 20.27, "magnetic_order": "none", "formation_energy_with_spin_orbit_eV_per_atom": -2.939, "band_gap_with_spin_orbit_eV": 0.0, "states_at_fermi_level_with_spin_orbit_per_eV_per_atom": 0.12, "dimensions_of_bonding": 3, "is_polar": false, "nearest_neighbours_Å": {"Ca–F": 2.32, "Ca–Bi": 3.45}, "neighbours": {"Ca": "4 F at 2.32 Å and 4 Bi at 3.45 Å", "Bi": "8 Ca at 3.45 Å", "F": "4 Ca at 2.32 Å"}, "shortest_distances_of_other_pairs_Å": {"Ca–Ca": 3.76, "Bi–Bi": 3.86}, "lowest_mixture_of_other_formulas": [{"formula": "Ca3BiF4", "space_group": "P4/mmm", "share_of_atoms": 0.8, "formation_energy_eV_per_atom": -3.429, "structure_is_from": "our own calculations"}, {"formula": "CaBi", "space_group": "P6_3/mmc", "share_of_atoms": 0.2, "formation_energy_eV_per_atom": -0.939, "structure_is_by_analogy": true}], "energy_above_that_mixture_meV_per_atom": -10}, "notes_on_the_results": {"notes": ["Through its 4 F, Ca shares edges with 4 Ca, and corners with 4 Ca (Ca–F–Ca 112°). That count leaves out Bi.", "The relaxed crystal is itself among the listed phases, one from Alexandria.", "No moments survive from a start with parallel spins."]}, "run_times": {"relaxation_and_ground_state": ["The learned potential PET-MAD, first guess at the structure, which DFT may not use (5 atoms): 14 s on 4 vCPUs (AMD EPYC).", "r²SCAN single point, 4 runs (5 atoms): from 5 s (400 k-points, light settings) to 11 s (972 k-points) on 4 vCPUs (AMD EPYC), summing to 33 s.", "r²SCAN relaxation (5 atoms, 400 k-points, 5 steps): 10 s on 4 vCPUs (AMD EPYC).", "r²SCAN single point with band energies (5 atoms, 400 k-points, bands at 210 k-points): 14 s on 4 vCPUs (AMD EPYC).", "r²SCAN single point with density of states (5 atoms, 243 k-points, 1,944-point k-mesh for the density of states): 10 s on 4 vCPUs (AMD EPYC).", "r²SCAN+SOC single point with density of states (5 atoms, 243 k-points, 1,944-point k-mesh for the density of states): 11 s on 16 vCPUs (AMD EPYC).", "Together these used 8.3 vCPU-minutes."]}}